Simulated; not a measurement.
{"formula": "Sr4SnO6", "space_group": "R-3c", "property": "Seebeck coefficient against doping and temperature", "of": {"carriers": "holes"}, "method": {"name": "Boltzmann equation at a constant relaxation time, on r²SCAN's bands with spin–orbit coupling", "program": "The DFT code and BoltzTraP2 26.3.1", "known_error": "In our only tests with gaps over 1 eV in r²SCAN, on three oxides and TiCoSb, whose gaps reach 2.2 eV, it fell short of all 14 measured coefficients, typically by a third."}, "notes": ["BoltzTraP2 interpolated the bands from 77 k-points that symmetry leaves distinct, and misses further points near the edges by about 4 meV.", "Each mass is that of one parabolic band with as many holes and the same conductivity or Seebeck coefficient.", "The values without an axis are for grains of all orientations side by side.", "While one sign of carrier conducts, the coefficient depends on how the relaxation time changes with energy, and not on its length. The second set of values has scattering in proportion to the density of states, which in doped crystals missed measurements by more, nearly always falling short, and sometimes had the wrong sign.", "Doping only moves the Fermi level in the static crystal's bands, which is crude at 10²¹ per cm³. Phonon drag and polarons are left out, and whether the crystal can be so doped or so heated isn't calculated.", "The remaining notes are on the crystal's structure and ground state.", "The gap in r²SCAN is typically 20 to 30% too narrow, by our tests."], "caution": "Some of these results are doubtful; see the notes after them.", "values": {"net_doping_per_cm3": [1e+18, 1e+19, 1e+20, 1e+21], "seebeck_coefficient_microvolt_per_K": {"300 K": [806, 607, 409, 210], "600 K": [854, 656, 457, 258], "900 K": [886, 688, 490, 291]}, "seebeck_coefficient_with_scattering_by_density_of_states_microvolt_per_K": {"300 K": [778, 580, 383, 194], "600 K": [850, 652, 454, 257], "900 K": [885, 687, 488, 290]}, "seebeck_coefficient_by_axis_microvolt_per_K": {"a": {"300 K": [803, 604, 406, 209], "600 K": [859, 660, 462, 264], "900 K": [891, 693, 495, 296]}, "c": {"300 K": [810, 611, 412, 211], "600 K": [847, 649, 450, 250], "900 K": [878, 680, 481, 282]}}, "conductivity_over_relaxation_time_1e18_per_ohm_m_s": {"300 K": [0.0033, 0.033, 0.33, 3.0], "600 K": [0.0022, 0.022, 0.22, 2.1], "900 K": [0.0017, 0.017, 0.17, 1.6]}, "conductivity_over_relaxation_time_by_axis_1e18_per_ohm_m_s": {"a": {"300 K": [0.0029, 0.029, 0.29, 2.7], "600 K": [0.0019, 0.019, 0.19, 1.9], "900 K": [0.0015, 0.015, 0.15, 1.5]}, "c": {"300 K": [0.004, 0.04, 0.4, 3.8], "600 K": [0.0026, 0.026, 0.26, 2.5], "900 K": [0.0019, 0.019, 0.19, 1.8]}}, "fermi_level_below_the_valence_band_top_eV": {"300 K": [-0.19, -0.13, -0.07, -0.01], "600 K": [-0.43, -0.31, -0.19, -0.07], "900 K": [-0.68, -0.5, -0.33, -0.14]}, "conductivity_mass_in_electron_masses": {"300 K": [8.6, 8.6, 8.7, 9.3], "600 K": [13, 13, 13, 14], "900 K": [17, 17, 17, 18]}, "seebeck_mass_in_electron_masses": {"300 K": [11, 11, 11, 10], "600 K": [8.2, 8.2, 8.1, 7.8], "900 K": [7.0, 7.0, 7.0, 6.8]}, "highest_power_factor_over_relaxation_time_1e10_W_per_m_K2_s": {"300 K": 13, "600 K": 14, "900 K": 14}, "doping_at_that_power_factor_per_cm3": {"300 K": 1e+21, "600 K": 1e+21, "900 K": 1e+21}, "seebeck_coefficient_at_that_power_factor_microvolt_per_K": {"300 K": 210, "600 K": 258, "900 K": 291}, "gap_of_these_bands_eV": 3.74}, "structure": {"cell": {"a": 9.895, "c": 12.044}, "sites": [["Sr", "6a", 0, 0, 0.25], ["Sr", "18e", 0.3597, 0, 0.25], ["Sn", "6b", 0, 0, 0], ["O", "36f", 0.0275, 0.1851, 0.3987]], "relaxed_in": "r²SCAN", "starting_structure": "a calculated one from the Alexandria database"}, "ground_state": {"method": "r²SCAN", "program": "dft", "energy_above_hull_meV_per_atom": 25, "magnetic_order": "none"}, "notes_on_the_results": {"notes": ["The holes are so heavy that they may hop rather than move in bands, which the calculation assumes.", "The bands have a gap of 3.74 eV, against a gap of 3.74 eV without spin–orbit coupling.", "Within 0.3 eV of their top, the valence bands have maxima at the zone-boundary point k = (0, 1, 0.5) (one valley, shared by 2 bands), at Γ (one valley, 0.02 eV lower), at a point near k = (0, 0, 0.95) (2 valleys, 0.10 eV lower), at Γ (one valley, 0.17 eV lower) and further off at other points. Here k is in the reciprocal axes of the conventional cell. Valleys with a barrier of under 15 meV between them count as one.", "The highest power factor is sought among the dopings of 10¹⁷ to 10²¹ per cm³ that give the coefficient the carriers' own sign, and leave the Fermi level within 0.5 eV of the gap. At 300, 600 and 900 K it is still rising at one of those limits."]}, "run_times": {"this_property": ["r²SCAN+SOC single point with band energies, 3 runs (22 atoms, 32 k-points): from 17 s (bands at 16 k-points) to 42 s (bands at 79 k-points) on 16 vCPUs (AMD EPYC), summing to 78 s.", "BoltzTraP2, band interpolation and Boltzmann transport (22 atoms, 24 bands, 77 irreducible k-points): 6 s on 4 vCPUs (AMD EPYC).", "BoltzTraP2, band interpolation and search for valleys (22 atoms, 24 bands, 77 irreducible k-points): 3 s on 4 vCPUs (AMD EPYC).", "Together these used 21 vCPU-minutes."]}}